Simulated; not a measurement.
{"formula": "Ba2MgIrO6", "space_group": "Fm-3m", "property": "phonon spectrum", "method": {"name": "harmonic phonons by finite displacements in r²SCAN", "program": "The DFT code for the forces and phonopy 4.13 for the interpolation, with our own scripts for the force constants and sums", "known_error": "In our tests of r²SCAN on magnetic insulators, mostly with a U, the highest optical frequency at Γ, without any longitudinal shift, was typically 1% from the measured one and at worst 35% (17 crystals), and the entropy, which lacks the spins' part, up to 22% too low (4)."}, "notes": ["The force constants are from frozen waves at 4 distinct wavevectors, on a superlattice that is at least 11 Å across.", "Its magnetic state has less symmetry than its space group, as has any distortion that comes with it, which can split modes, and where it makes two kinds of one named point, the softer is listed.", "The LO–TO splitting is from Born charges and ε∞ found by perturbation theory with PBEsol+U, on the crystal as relaxed in PBEsol+U, with a U of 2.5 eV on Ir, so the longitudinal modes and the highest frequency are less sure than the rest.", "The sums over the modes are given whether or not the crystal survives to each temperature, and leave out anharmonicity, thermal expansion and the spins' part.", "An instability between the calculated wavevectors could be missed, as could a weak one to a uniform strain.", "The Debye temperature is that of a Debye spectrum with the same mean frequency, and can lie far from the usual one, which rests on the sound waves.", "The dispersion's lines are in the reciprocal axes of the conventional cell, and run from Γ up to the wave that doubles the primitive cell. A point with * is interpolated, which is least sure for the lowest branches, and can make a real mode imaginary. At ζ = 0 the longitudinal modes have their shift for that direction. The moments make some equivalent directions unlike. Each line is only one of those, and its indices don't say which.", "The values leave out spin–orbit coupling.", "The remaining notes are on the crystal's structure and ground state.", "The magnetic orders were compared without spin–orbit coupling, which is strong on Ir, and can change which is lowest.", "r²SCAN can choose the wrong magnetic order, or give one to a crystal that really has none."], "caution": "The crystal's structure or ground state is in some doubt; see the notes after the results.", "values": {"has_imaginary_modes": false, "highest_frequency_cm-1": 745, "optical_frequencies_at_gamma_cm-1": [123, 123, 123, 134, 135, 135, 150, 151, 151, 288, 288, 293, 293, 299, 300, 353, 353, 356, 389, 389, 389, 536, 546, 599, 599, 602, 744], "frequencies_at_zone_boundary_cm-1": {"L": [85, 86, 101, 102, 104, 119, 141, 142, 162, 194, 204, 204, 278, 291, 296, 303, 324, 326, 362, 365, 372, 373, 426, 436, 539, 541, 593, 599, 710, 721], "X": [96, 97, 97, 101, 101, 133, 133, 146, 148, 171, 250, 250, 275, 275, 279, 310, 310, 329, 356, 356, 375, 375, 429, 431, 545, 595, 595, 619, 662, 704]}, "dispersion_cm-1": {"(ζ, 0, 0)": {"ζ = 0": [0, 0, 0, 123, 123, 123, 134, 135, 150, 151, 151, 151, 288, 293, 293, 299, 300, 321, 353, 356, 389, 389, 389, 411, 536, 546, 599, 602, 650, 744], "ζ = 1/2*": [65, 66, 103, 111, 112, 112, 136, 136, 162, 163, 198, 199, 285, 286, 296, 303, 308, 309, 352, 355, 387, 388, 411, 421, 547, 568, 596, 600, 660, 735], "ζ = 1": [97, 97, 97, 101, 104, 133, 134, 148, 151, 172, 249, 250, 270, 274, 284, 315, 319, 325, 354, 356, 377, 380, 426, 432, 554, 595, 598, 617, 665, 710]}, "(ζ, ζ, 0)": {"ζ = 0": [0, 0, 0, 123, 123, 123, 134, 135, 150, 151, 151, 151, 288, 293, 293, 299, 300, 321, 353, 356, 389, 389, 389, 411, 536, 546, 599, 602, 650, 744], "ζ = 1/2*": [76, 84, 100, 109, 113, 124, 138, 141, 158, 198, 201, 206, 275, 283, 293, 295, 315, 334, 354, 357, 378, 379, 423, 429, 539, 567, 594, 603, 686, 722], "ζ = 1": [96, 97, 97, 101, 101, 133, 133, 146, 148, 171, 250, 250, 275, 275, 279, 310, 310, 329, 356, 356, 375, 375, 429, 431, 545, 595, 595, 619, 662, 704]}, "(ζ, ζ, ζ)": {"ζ = 0": [0, 0, 0, 123, 123, 123, 135, 135, 150, 151, 151, 151, 288, 293, 293, 295, 300, 324, 353, 355, 389, 389, 389, 412, 536, 546, 599, 601, 651, 744], "ζ = 1/4*": [53, 55, 98, 113, 115, 116, 137, 138, 147, 171, 180, 180, 287, 290, 296, 310, 312, 313, 351, 354, 385, 386, 409, 424, 539, 545, 595, 598, 673, 741], "ζ = 1/2": [85, 86, 101, 102, 104, 119, 141, 142, 162, 194, 204, 204, 278, 291, 296, 303, 324, 326, 362, 365, 372, 373, 426, 436, 539, 541, 593, 599, 710, 721]}}, "density_of_states": {"bin_width_cm-1": 40, "percent_of_modes": [0, 2, 16, 12, 5, 5, 3, 14, 9, 8, 7, 0, 0, 5, 6, 2, 1, 4, 2]}, "mean_frequency_cm-1": 316, "mean_frequency_by_element_cm-1": {"Ba": 113, "Mg": 292, "Ir": 206, "O": 406}, "debye_temperature_of_the_mean_frequency_K": 606, "widest_gap_cm-1": 94, "branch_groups": [{"branches": 12, "range_cm-1": [0, 250], "kinetic_energy_percent": {"Ba": 49, "O": 30, "Ir": 19}}, {"branches": 6, "range_cm-1": [270, 342], "kinetic_energy_percent": {"O": 55, "Mg": 43}}, {"branches": 6, "range_cm-1": [350, 436], "kinetic_energy_percent": {"O": 89}}, {"branches": 4, "range_cm-1": [530, 619], "kinetic_energy_percent": {"O": 95}}, {"branches": 2, "range_cm-1": [650, 745], "kinetic_energy_percent": {"O": 97}}], "zero_point_energy_meV_per_atom": 58.8, "vibrational_free_energy_meV_per_atom": {"50 K": 59, "100 K": 57, "200 K": 46, "298 K": 27, "600 K": -68, "1000 K": -251}, "vibrational_entropy_J_per_K_mol_atoms": {"50 K": 1.5, "100 K": 5.9, "200 K": 14.7, "298 K": 22.1, "600 K": 37.5, "1000 K": 49.7}, "isochoric_heat_capacity_J_per_K_mol_atoms": {"50 K": 3.7, "100 K": 9.2, "200 K": 16.5, "298 K": 20.0, "600 K": 23.5, "1000 K": 24.4}, "isochoric_specific_heat_at_298_K_J_per_g_K": 0.341, "mean_on_site_force_constant_N_per_m": {"Ba": 114, "Mg": 126, "Ir": 741, "O": 182}, "rms_displacement_along_one_axis_at_298_K_Å": {"Ba": 0.073, "Mg": 0.073, "Ir": 0.051, "O": 0.081}, "rms_displacement_along_one_axis_at_0_K_Å": {"Ba": 0.034, "Mg": 0.05, "Ir": 0.025, "O": 0.057}}, "structure": {"cell": {"a": 8.08}, "sites": [["Ba", "8c", 0.25, 0.25, 0.25], ["Mg", "4a", 0, 0, 0], ["Ir", "4b", 0.5, 0.5, 0.5], ["O", "24e", 0.26, 0, 0]], "relaxed_in": "r²SCAN", "starting_structure": "a calculated one from the Alexandria database"}, "ground_state": {"method": "r²SCAN", "program": "dft", "energy_above_hull_meV_per_atom": 0, "magnetic_order": "antiferromagnetic"}, "notes_on_the_results": {"notes": ["The optical frequencies at Γ are without the shift of the longitudinal modes, which takes none above the highest.", "The zone's boundary is listed only where a wave doubles the cell. The softest mode there has 57% of its kinetic energy on Ba, 32% on Ir and 11% on O, and moves the atoms mostly across the wavevector. Ba moves furthest.", "The forces are those of its calculated antiferromagnetic order at 0 K.", "The remaining notes are on the crystal's structure and ground state.", "Without a U, the gap in r²SCAN of a compound with moments on an open d shell can be several times too narrow."]}, "run_times": {"this_property": ["r²SCAN single point, 30 runs (spin-polarised): from 19 s (20 atoms, 256 k-points) to 2.6 min (40 atoms, 128 k-points) on 16 vCPUs (AMD EPYC), summing to 27 min.", "PBEsol+U single point, 14 runs (20 atoms, spin-polarised): from 8 s (36 k-points) to 40 s (256 k-points) on 4 vCPUs (AMD EPYC), summing to 3.5 min.", "PBEsol+U search for the lowest filling of the orbitals, 2 runs (20 atoms, 18 k-points, spin-polarised, light settings): 6 to 8 s each on 4 vCPUs (AMD EPYC).", "PBEsol+U relaxation (20 atoms, 72 k-points, spin-polarised, 5 steps): 13 s on 16 vCPUs (AMD EPYC).", "PBEsol+U single point with band energies, 2 runs (20 atoms, 150 k-points, spin-polarised): 13 s (bands at 19 k-points) and 19 s (bands at 80 k-points) on 16 vCPUs (AMD EPYC).", "PBEsol+U single point with band energies (20 atoms, 150 k-points, bands at 11 k-points, spin-polarised): 26 s on 4 vCPUs (AMD EPYC).", "PBEsol+U DFPT permittivity and Born charges with their ground state (20 atoms, 150 k-points, further k-points of its own for the field's response, spin-polarised): 53 s on 16 vCPUs (AMD EPYC).", "phonopy, phonon spectrum and thermal properties from given force constants (10 atoms): 4 s on 4 vCPUs (Intel Xeon).", "phonopy, phonon density of states from given force constants (10 atoms): 3 s on 4 vCPUs (Intel Xeon).", "phonopy, phonon dispersion from given force constants (10 atoms): 2 s on 4 vCPUs (Intel Xeon).", "Together these used 7.8 vCPU-hours."]}}